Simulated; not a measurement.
{"formula": "NaMgF3", "space_group": "Cmcm", "property": "Seebeck coefficient against doping and temperature", "of": {"carriers": "holes"}, "method": {"name": "Boltzmann equation at a constant relaxation time, on r²SCAN's bands with spin–orbit coupling", "program": "The DFT code and BoltzTraP2 26.3.1", "known_error": "In our only tests with gaps over 1 eV in r²SCAN, on three oxides and TiCoSb, whose gaps reach 2.2 eV, it fell short of all 14 measured coefficients, typically by a third."}, "notes": ["BoltzTraP2 interpolated the bands from 194 k-points that symmetry leaves distinct, and misses further points near the edges by about 1 meV.", "Each mass is that of one parabolic band with as many holes and the same conductivity or Seebeck coefficient.", "The values without an axis are for grains of all orientations side by side.", "While one sign of carrier conducts, the coefficient depends on how the relaxation time changes with energy, and not on its length. The second set of values has scattering in proportion to the density of states, which in doped crystals missed measurements by more, nearly always falling short, and sometimes had the wrong sign.", "Doping only moves the Fermi level in the static crystal's bands, which is crude at 10²¹ per cm³. Phonon drag and polarons are left out, and whether the crystal can be so doped or so heated isn't calculated.", "The remaining notes are on the crystal's structure and ground state.", "A real form can lie above another if it is made at high pressure or temperature. DFT can also misrank two forms, as r²SCAN puts rutile above anatase, and hcp Co above bcc.", "The gap of a halide in r²SCAN is typically 25 to 35% too narrow, by our tests."], "caution": "Some of these results are doubtful; see the notes after them.", "structure": {"cell": {"a": 2.987, "b": 9.963, "c": 7.326}, "sites": [["Na", "4c", 0, 0.2561, 0.25], ["Mg", "4a", 0, 0, 0], ["F", "4c", 0, 0.9282, 0.25], ["F", "8f", 0, 0.3728, 0.5578]], "relaxed_in": "r²SCAN", "starting_structure": "a calculated one from the Materials Project"}, "values": {"net_doping_per_cm3": [1e+18, 1e+19, 1e+20, 1e+21], "seebeck_coefficient_microvolt_per_K": {"300 K": [799, 601, 407, 238], "600 K": [900, 702, 504, 307], "900 K": [933, 735, 537, 339]}, "seebeck_coefficient_with_scattering_by_density_of_states_microvolt_per_K": {"300 K": [642, 444, 250, 91], "600 K": [798, 600, 403, 216], "900 K": [875, 677, 479, 285]}, "seebeck_coefficient_by_axis_microvolt_per_K": {"a": {"300 K": [814, 616, 421, 240], "600 K": [906, 708, 510, 314], "900 K": [950, 752, 554, 356]}, "b": {"300 K": [752, 554, 360, 192], "600 K": [873, 675, 477, 283], "900 K": [926, 728, 530, 334]}, "c": {"300 K": [801, 603, 410, 243], "600 K": [901, 702, 504, 308], "900 K": [928, 730, 532, 333]}}, "conductivity_over_relaxation_time_1e18_per_ohm_m_s": {"300 K": [0.0054, 0.053, 0.53, 4.8], "600 K": [0.0036, 0.036, 0.36, 3.5], "900 K": [0.0028, 0.028, 0.28, 2.8]}, "conductivity_over_relaxation_time_by_axis_1e18_per_ohm_m_s": {"a": {"300 K": [0.0035, 0.035, 0.34, 3.3], "600 K": [0.0025, 0.025, 0.25, 2.4], "900 K": [0.002, 0.02, 0.2, 2.0]}, "b": {"300 K": [0.0017, 0.017, 0.16, 1.3], "600 K": [0.00083, 0.0083, 0.083, 0.78], "900 K": [0.0006, 0.006, 0.06, 0.58]}, "c": {"300 K": [0.011, 0.11, 1.1, 9.7], "600 K": [0.0075, 0.075, 0.75, 7.3], "900 K": [0.0058, 0.058, 0.58, 5.7]}}, "fermi_level_below_the_valence_band_top_eV": {"300 K": [-0.16, -0.1, -0.04, 0.03], "600 K": [-0.41, -0.29, -0.17, -0.05], "900 K": [-0.67, -0.49, -0.31, -0.13]}, "conductivity_mass_in_electron_masses": {"300 K": [5.3, 5.3, 5.4, 5.9], "600 K": [7.8, 7.8, 7.8, 8.0], "900 K": [10, 10, 10, 10]}, "seebeck_mass_in_electron_masses": {"300 K": [11, 11, 11, 13], "600 K": [12, 12, 12, 12], "900 K": [10, 10, 10, 9.9]}, "highest_power_factor_over_relaxation_time_1e10_W_per_m_K2_s": {"300 K": 27, "600 K": 33, "900 K": 32}, "doping_at_that_power_factor_per_cm3": {"300 K": 1e+21, "600 K": 1e+21, "900 K": 1e+21}, "seebeck_coefficient_at_that_power_factor_microvolt_per_K": {"300 K": 238, "600 K": 307, "900 K": 339}, "gap_of_these_bands_eV": 7.91}, "ground_state": {"method": "r²SCAN", "program": "dft", "energy_above_hull_meV_per_atom": 28, "magnetic_order": "none"}, "notes_on_the_results": {"notes": ["The holes are so heavy that they may hop rather than move in bands, which the calculation assumes.", "The bands have a gap of 7.91 eV, against a gap of 7.92 eV without spin–orbit coupling.", "Within 0.3 eV of their top, the valence bands have maxima at Γ (one valley), at a point near k = (0.42, 0.07, 0.4) (one valley, 0.07 eV lower), at a point near k = (0.33, 0.01, 0.5) (2 valleys, 0.08 eV lower), at Γ (one valley, 0.12 eV lower) and further off at other points. Here k is in the reciprocal axes of the conventional cell. Valleys with a barrier of under 15 meV between them count as one.", "The highest power factor is sought among the dopings of 10¹⁷ to 10²¹ per cm³ that give the coefficient the carriers' own sign, and leave the Fermi level within 0.5 eV of the gap. At 300, 600 and 900 K it is still rising at one of those limits.", "The remaining notes are on the crystal's structure and ground state.", "The crystal lies 28 meV per atom above another structure of this formula, a measured one (COD 9010943) in space group Pnma."]}, "run_times": {"this_property": ["r²SCAN+SOC single point with band energies, 3 runs (10 atoms, 96 k-points): from 9 s (bands at 21 k-points) to 21 s (bands at 109 k-points) on 16 vCPUs (Intel Xeon), summing to 40 s.", "BoltzTraP2, band interpolation and Boltzmann transport (10 atoms, 14 bands, 194 irreducible k-points): 7 s on 4 vCPUs (AMD EPYC).", "BoltzTraP2, band interpolation and search for valleys (10 atoms, 14 bands, 194 irreducible k-points): 3 s on 4 vCPUs (AMD EPYC).", "Together these used 11 vCPU-minutes."]}}